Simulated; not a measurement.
{"formula": "PbCeCuSe4", "space_group": "P2_1/m", "property": "magnetic ground state among collinear orders", "method": {"name": "r²SCAN", "program": "dft", "known_error": "On compounds of Ce, Yb and the actinides in our tests, it told rightly whether a magnet has a net moment or is an antiferromagnet in 29 of 41, and gave moments to 30 of 43 that have no magnetic order. Its competing phases and elements may have used any of our builds. Put on one zero, their energies agreed within 0.13 meV per atom in nine of ten, but about one magnetic run in fifty ended in another state."}, "notes": ["The moments are spins alone, and a site's is that within a sphere whose radius is about 0.4 of its atom's shortest bond.", "The values with spin–orbit coupling rest on a further run, with no atom moved and the spins started along c. All the others leave it out.", "r²SCAN leaves the 4f electron of trivalent Ce at the Fermi level, which can make an insulator a metal. A partly filled 4f shell has several states in r²SCAN, and a calculation can end in one that is up to 0.1 eV per atom above the lowest.", "The moment on Ce is the spin alone, without the orbital moment, which opposes the spin and is usually larger."], "caution": "Some of these results are doubtful; see the notes after them.", "structure": {"cell": {"a": 7.243, "b": 5.729, "c": 8.76, "beta": 107.1}, "sites": [["Pb", "2e", 0.211, 0.25, 0.4465], ["Ce", "2e", 0.2314, 0.25, 0.9394], ["Cu", "2e", 0.7535, 0.25, 0.8222], ["Se", "2e", 0.9244, 0.25, 0.0988], ["Se", "2e", 0.9317, 0.25, 0.6271], ["Se", "4f", 0.4843, 0.5095, 0.7671]], "relaxed_in": "r²SCAN", "starting_structure": "a calculated one from the Alexandria database"}, "values": {"magnetic_order": "antiferromagnetic", "kind_of_order_is_decided_in_this_method": false, "net_moment_μB_per_formula_unit": 0.0, "site_moments_μB": {"Ce": [0.65, -0.65]}, "with_spin_orbit": {"sizes_of_spin_moments_μB": {"Ce": 0.53}}, "without_it_on_the_same_k_points": {"sizes_of_spin_moments_μB": {"Ce": 0.58}}, "list_of_orders": [{"order": "the ground state's order (spins opposed in half of the Ce–Ce pairs at 4.69 Å, half at 4.76 Å, all at 5.73 Å, none at 7.24 Å and half at 7.97 Å)", "energy_meV_per_magnetic_atom": -15.5}, {"order": "spins opposed in half of the Ce–Ce pairs at 4.69 Å, half at 4.76 Å, all at 5.73 Å, all at 7.24 Å and half at 7.97 Å", "energy_meV_per_magnetic_atom": -13.7}, {"order": "parallel spins (0.7 μB on only half of the Ce)", "energy_meV_per_magnetic_atom": -11.2}, {"order": "spins opposed in none of the Ce–Ce pairs at 4.69 Å, all at 4.76 Å, none at 5.73 Å, all at 7.24 Å and all at 7.97 Å", "energy_meV_per_magnetic_atom": -0.5}, {"order": "parallel spins (0.4 μB on Ce)", "energy_meV_per_magnetic_atom": 0}, {"order": "spins opposed in all of the Ce–Ce pairs at 4.69 Å, none at 4.76 Å, none at 5.73 Å, all at 7.24 Å and none at 7.97 Å (0.5 μB on Ce)", "energy_meV_per_magnetic_atom": 3.3}]}, "ground_state": {"method": "r²SCAN", "program": "dft", "energy_above_hull_meV_per_atom": 36}, "notes_on_the_results": {"notes": ["By their coarse meshes of k-points, the list's energies can be several meV off.", "The magnetic order is undecided, since the lowest states are too close to rank with confidence. One of them has a net moment of 0.5 μB per formula unit, and the values are for another. Spins are opposed in half of the Ce–Ce pairs at 4.70 Å and in half at 4.76 Å. The spins form (010) layers 2.9 Å apart, two up and two down. Only some starts reach its moments, and DFT often gives such a metal moments that the real one lacks, so this one's may not be real.", "This is the lowest state found from 19 collinear starts. The list's distances and energies, per Ce, are from rougher runs with fewer k-points, on one structure close to the final one. With the two compared states relaxed and with the full k-points, this state lies 9.8 meV per Ce below parallel spins. The list leaves out further states, from 0.0 up.", "In its magnetic order, a distortion shifts atoms by up to 0.02 Å, which is averaged out in the structure that is given."]}}